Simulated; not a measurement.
{"material": "amorphous SiO₂/largely crystalline HfO₂ with an oxide layer of Li, at 3.6×10¹⁴ cations/cm²", "family": "thinner and thicker dipole layers between amorphous silica and largely crystalline hafnia", "design": {"dopant": "Li", "codopant": null, "share": 50, "cations": 4}, "added_cations_1e14_per_cm2": {"Li": 3.63}, "method": "Learned potentials made this structure. NEP89 quenched the two films, and PET-MAD relaxed them, and then, with every mass set to 25 u, melted the middle of the stack at 5000 K, held it at 3200 K for 4.5 ps, cooled it to 1400 K in 9 ps and then to 100 K, and relaxed it. r²SCAN at 500 eV (PAW, Γ point, dipole correction) then relaxed it for up to 12 steps, towards 0.12 eV/Å. Atoms tagged 0 stayed where the potentials put them, and those tagged 2 moved as one body. The undoped stacks' and crystalline oxides' values were calculated beforehand in the DFT code, with the same PAW files. A threshold shift is the vacuum step of a blank, which is the same stack with a layer of HfO₂, less this stack's. The blank's layer has as many cations as this one. What HSE06 adds to the blank is taken from a blank with eight. No cell was tested for whether bonds still join the silica to the hafnia.", "check_against_measurements": "At this dose the method failed its check. With La, Al and Y, mean shifts from the blank were 0.165 V off, where predicting no shift gives 0.166, though the three came out in the measured order. From the stack with no layer, which wasn't the check's zero, they were 0.05 V off. The measured values were interpolated or scaled from other doses, and the other elements and quantities are unchecked at this one. No measured shift was compared for Li.", "limits": "There is no silicon channel, gate metal or fixed charge, and the layer was put at the interface by hand. The potentials have no explicit long-range electrostatics. PET-MAD's energies favour large dipoles more than r²SCAN's do, so it probably exaggerates differences between layers. The slab's free faces can set its gap. The melt's height is fixed by an assumed volume for each oxide, which the added thickness mostly repeats.", "note": "This is one small glass. Its step scatters from glass to glass by 0.6 to 1.2 V, depending on the layer, so only the mean of many is a prediction. A state's shares are as the DFT code divides it among the atoms, and another division would give other shares.", "zero_of_the_shifts": "The blank only adds HfO₂ to HfO₂, which should shift nothing, yet its vacuum step lies 0.21 ± 0.05 V from that of the stack with no layer, for an unknown cause. So the zero of these shifts is unsure by about that much, and those from the blank were mostly more negative than the measured ones.", "threshold_shift_of_all_cells_V": {"mean": -0.721, "standard_error": 0.085, "cells": 127, "mean_from_the_stack_with_no_layer": -0.509}, "r2SCAN": {"vacuum_step_hafnia_less_silica_eV": -1.091, "slab_gap_eV": 3.699, "highest_filled_state_shares": {"Si": 0.05, "O": 0.93, "Hf": 0.0, "Li": 0.02}, "lowest_empty_state_shares": {"Si": 0.0, "O": 0.39, "Hf": 0.6, "Li": 0.0}, "threshold_shift_V": -0.244, "largest_force_left_eV_per_angstrom": 0.12, "dopants": {"Li": {"effective_coordination_number": 3.01, "oxygen_bond_angstrom": 1.918, "share_of_its_oxygens_on_Si": 0.67, "share_of_its_oxygens_on_Hf": 0.67}}, "Si_O_Si_bridges": 42, "oxygens_on_one_Si": 12, "O_O_bonds": 0}, "structure_from_the_learned_potentials": {"cell_angstrom": [10.5, 10.5, 27.0], "elements": "Si O O Si Si O O O O Si O O O Si O Si O Si O O O O Si O Si Si Si Si O O Si O O O Si Si Si Si O O O O Si O O O Si O O O O O O O O Si O O O O O O O O O Si O Si O Si O Si O O O Hf O O Hf O Hf Hf Hf O O Hf Hf O Hf O O O Hf O Hf O O O O O Hf Hf O O Hf O Hf O O O O O O Hf Hf O O Hf O O O O O Hf O Hf O O O Hf O Hf O O O Hf Hf O O Hf O O O O Li Li Li O Li O", "tags": "011110101110101011011100011100110011010010000101001111111101111000100001212211212121211222211211112122212211112111122122121122222212211212112121111111", "positions_angstrom": [[6.169, 8.598, 8.468], [9.361, 8.448, 10.676], [9.646, 3.032, 9.765], [10.264, 9.812, 10.459], [7.407, 1.2, 14.353], [3.147, 6.063, 6.709], [3.367, 8.51, 9.707], [7.966, 6.501, 5.965], [5.815, 8.181, 9.998], [6.768, 6.947, 14.645], [1.486, 1.609, 13.852], [3.481, 0.656, 8.129], [8.798, 0.386, 14.527], [1.668, 5.991, 7.399], [4.226, 6.053, 10.331], [1.436, 3.488, 6.1], [2.429, 9.924, 13.528], [1.735, 0.551, 12.622], [7.749, 8.847, 8.659], [8.853, 4.746, 14.626], [4.972, 1.284, 10.153], [4.227, 8.008, 12.148], [9.06, 3.06, 6.445], [9.16, 4.525, 7.09], [2.323, 1.757, 8.316], [8.714, 3.776, 13.376], [4.408, 5.082, 11.644], [1.879, 7.899, 9.891], [2.502, 4.258, 5.087], [5.231, 5.897, 5.309], [8.551, 7.676, 9.494], [7.614, 2.574, 13.498], [0.892, 1.212, 8.838], [1.892, 6.64, 8.879], [7.417, 5.956, 11.912], [0.787, 2.986, 14.327], [6.396, 6.218, 6.453], [4.425, 7.657, 10.553], [6.425, 4.864, 7.39], [9.197, 1.808, 7.479], [7.49, 6.988, 13.155], [5.918, 7.503, 7.308], [6.14, 3.351, 6.813], [2.119, 2.193, 6.764], [5.834, 2.175, 7.882], [2.92, 2.794, 9.428], [3.899, 4.96, 5.736], [4.214, 3.492, 11.537], [10.445, 3.09, 5.505], [4.702, 3.563, 6.064], [2.017, 4.021, 14.427], [2.8, 1.265, 11.634], [8.434, 4.695, 12.051], [10.186, 3.149, 13.178], [5.958, 5.304, 11.988], [3.733, 2.199, 10.705], [6.098, 0.285, 14.0], [9.298, 0.371, 9.75], [7.493, 2.953, 5.93], [3.354, 5.676, 12.714], [7.822, 6.5, 10.424], [0.902, 9.102, 9.515], [0.478, 10.444, 11.793], [9.209, 6.753, 8.297], [0.376, 6.528, 6.478], [5.028, 0.92, 8.547], [1.762, 7.435, 11.477], [9.854, 1.72, 8.961], [5.696, 10.062, 8.047], [9.309, 6.097, 6.848], [1.32, 4.409, 7.46], [2.808, 7.232, 12.748], [7.369, 10.143, 20.096], [5.607, 8.8, 18.258], [2.115, 2.408, 21.861], [5.619, 3.779, 20.386], [6.896, 1.528, 15.875], [0.33, 8.579, 16.038], [3.871, 6.362, 21.489], [2.105, 8.297, 18.216], [2.119, 3.778, 20.388], [5.576, 10.167, 16.029], [9.118, 9.029, 20.388], [1.988, 3.583, 18.098], [5.622, 5.217, 21.912], [7.313, 2.272, 17.749], [0.256, 7.505, 17.782], [7.367, 7.617, 19.904], [0.371, 6.364, 21.489], [0.366, 7.616, 19.904], [9.119, 7.659, 21.862], [5.786, 6.355, 17.787], [2.17, 9.632, 15.484], [5.621, 10.467, 21.911], [2.135, 4.59, 16.35], [0.568, 5.796, 16.695], [5.842, 8.27, 14.756], [8.981, 6.357, 18.035], [2.116, 7.657, 21.864], [0.75, 0.502, 16.238], [2.118, 9.028, 20.39], [7.371, 6.364, 21.488], [3.864, 7.616, 19.905], [5.712, 5.711, 14.848], [0.369, 1.115, 21.486], [0.369, 10.142, 20.098], [0.487, 1.961, 17.761], [5.52, 3.447, 18.292], [3.872, 8.781, 16.244], [9.223, 3.527, 18.182], [0.365, 2.366, 19.902], [3.526, 5.983, 16.672], [5.593, 0.898, 17.804], [9.106, 4.916, 16.613], [7.408, 7.73, 17.746], [9.119, 10.467, 21.912], [3.862, 2.366, 19.903], [5.424, 4.769, 16.623], [0.371, 4.893, 20.099], [2.12, 10.466, 21.912], [2.173, 1.023, 18.262], [5.616, 2.409, 21.857], [3.93, 3.378, 16.233], [4.021, 7.588, 17.858], [2.122, 5.216, 21.913], [3.869, 1.115, 21.487], [9.116, 2.409, 21.858], [3.869, 4.892, 20.098], [5.617, 7.658, 21.86], [9.119, 3.78, 20.386], [9.077, 1.069, 17.624], [7.37, 1.115, 21.485], [3.868, 10.142, 20.098], [0.273, 3.138, 15.93], [3.679, 0.716, 15.901], [5.618, 9.03, 20.388], [3.858, 1.92, 17.771], [7.364, 2.368, 19.901], [7.279, 3.986, 16.608], [9.382, 10.079, 16.276], [9.12, 5.217, 21.912], [9.241, 8.862, 18.198], [7.37, 4.894, 20.096], [2.47, 7.567, 14.258], [3.494, 2.234, 14.681], [4.156, 7.152, 15.009], [5.532, 9.218, 13.117], [7.428, 9.405, 16.528], [9.051, 4.566, 10.146], [7.829, 6.81, 15.887]]}, "structure_after_r2SCAN": {"cell_angstrom": [10.5, 10.5, 27.0], "elements": "Si O O Si Si O O O O Si O O O Si O Si O Si O O O O Si O Si Si Si Si O O Si O O O Si Si Si Si O O O O Si O O O Si O O O O O O O O Si O O O O O O O O O Si O Si O Si O Si O O O Hf O O Hf O Hf Hf Hf O O Hf Hf O Hf O O O Hf O Hf O O O O O Hf Hf O O Hf O Hf O O O O O O Hf Hf O O Hf O O O O O Hf O Hf O O O Hf O Hf O O O Hf Hf O O Hf O O O O Li Li Li O Li O", "tags": "011110101110101011011100011100110011010010000101001111111101111000100001212211212121211222211211112122212211112111122122121122222212211212112121111111", "positions_angstrom": [[6.169, 8.598, 8.468], [9.338, 8.442, 10.673], [9.679, 3.04, 9.753], [10.238, 9.804, 10.441], [7.424, 0.924, 14.166], [3.147, 6.063, 6.709], [3.366, 8.503, 9.677], [7.966, 6.501, 5.965], [5.814, 8.119, 9.976], [6.825, 6.657, 14.527], [1.684, 1.617, 13.721], [3.481, 0.656, 8.129], [8.815, 0.108, 14.327], [1.668, 5.991, 7.399], [4.178, 6.001, 10.278], [1.436, 3.488, 6.1], [2.406, 9.812, 13.425], [1.766, 0.479, 12.542], [7.749, 8.847, 8.659], [8.875, 4.422, 14.479], [5.007, 1.293, 10.141], [4.229, 7.959, 12.092], [9.06, 3.06, 6.445], [9.16, 4.525, 7.09], [2.323, 1.757, 8.316], [8.703, 3.501, 13.192], [4.393, 5.026, 11.588], [1.87, 7.912, 9.867], [2.502, 4.258, 5.087], [5.231, 5.897, 5.309], [8.544, 7.664, 9.49], [7.603, 2.296, 13.292], [0.892, 1.212, 8.838], [1.892, 6.64, 8.879], [7.446, 5.78, 11.805], [0.784, 2.896, 14.139], [6.396, 6.218, 6.453], [4.408, 7.602, 10.5], [6.425, 4.864, 7.39], [9.197, 1.808, 7.479], [7.551, 6.798, 13.051], [5.918, 7.503, 7.308], [6.14, 3.351, 6.813], [2.119, 2.193, 6.764], [5.834, 2.175, 7.882], [2.938, 2.798, 9.404], [3.899, 4.96, 5.736], [4.136, 3.439, 11.559], [10.445, 3.09, 5.505], [4.702, 3.563, 6.064], [1.817, 4.122, 14.226], [2.813, 1.118, 11.489], [8.414, 4.487, 11.914], [10.168, 2.844, 12.987], [5.963, 5.197, 11.83], [3.73, 2.158, 10.678], [6.132, -0.019, 13.838], [9.282, 0.37, 9.73], [7.493, 2.953, 5.93], [3.408, 5.659, 12.697], [7.866, 6.423, 10.366], [0.876, 9.099, 9.491], [0.452, 10.433, 11.766], [9.209, 6.753, 8.297], [0.376, 6.528, 6.478], [5.028, 0.92, 8.547], [1.759, 7.421, 11.442], [9.854, 1.72, 8.961], [5.696, 10.062, 8.047], [9.309, 6.097, 6.848], [1.32, 4.409, 7.46], [2.814, 7.198, 12.689], [7.414, 9.817, 19.916], [5.662, 8.499, 18.09], [2.16, 2.082, 21.682], [5.665, 3.453, 20.207], [6.932, 1.27, 15.689], [0.35, 8.321, 15.888], [3.916, 6.037, 21.31], [2.147, 8.009, 18.048], [2.164, 3.452, 20.209], [5.614, 9.872, 15.875], [9.164, 8.703, 20.209], [2.059, 3.259, 17.918], [5.667, 4.892, 21.733], [7.35, 1.965, 17.569], [0.291, 7.236, 17.615], [7.413, 7.291, 19.725], [0.416, 6.038, 21.31], [0.411, 7.29, 19.725], [9.164, 7.333, 21.683], [5.835, 6.066, 17.574], [2.2, 9.38, 15.37], [5.666, 10.142, 21.732], [2.175, 4.338, 16.175], [0.624, 5.517, 16.611], [5.86, 7.947, 14.661], [9.016, 6.064, 17.887], [2.161, 7.332, 21.685], [0.76, 0.268, 16.011], [2.163, 8.702, 20.211], [7.416, 6.038, 21.309], [3.909, 7.29, 19.726], [5.818, 5.38, 14.669], [0.414, 0.789, 21.307], [0.414, 9.816, 19.919], [0.53, 1.674, 17.571], [5.522, 3.149, 18.099], [3.919, 8.532, 16.119], [9.289, 3.225, 18.016], [0.41, 2.04, 19.723], [3.58, 5.712, 16.479], [5.641, 0.615, 17.636], [9.162, 4.627, 16.471], [7.458, 7.439, 17.576], [9.164, 10.141, 21.733], [3.908, 2.04, 19.724], [5.464, 4.465, 16.443], [0.416, 4.567, 19.92], [2.165, 10.141, 21.733], [2.212, 0.699, 18.042], [5.662, 2.083, 21.678], [3.93, 3.106, 15.984], [4.071, 7.305, 17.681], [2.167, 4.89, 21.734], [3.915, 0.789, 21.308], [9.161, 2.083, 21.679], [3.914, 4.566, 19.919], [5.662, 7.333, 21.681], [9.164, 3.454, 20.207], [9.111, 0.786, 17.433], [7.415, 0.79, 21.306], [3.914, 9.816, 19.919], [0.33, 2.898, 15.764], [3.744, 0.446, 15.744], [5.664, 8.704, 20.208], [3.882, 1.639, 17.573], [7.41, 2.042, 19.722], [7.331, 3.706, 16.487], [9.405, 9.808, 16.076], [9.165, 4.892, 21.733], [9.271, 8.577, 18.033], [7.415, 4.569, 19.917], [2.465, 7.481, 14.204], [3.594, 1.844, 14.515], [4.171, 6.824, 14.849], [5.742, 8.879, 12.999], [7.472, 9.126, 16.358], [9.096, 4.614, 9.97], [7.916, 6.532, 15.733]]}, "run_times": ["melt and quench of 2 cells with the learned potential PET-MAD, 64 runs (150 atoms): 2,123 to 4,184 s each on 4 vCPUs (AMD EPYC, Intel Xeon).", "r²SCAN relaxation, 127 runs (150 atoms): 63 to 584 s each on 16 vCPUs (AMD EPYC, Intel Xeon).", "HSE06 single point, 4 runs (150 atoms): 293 to 664 s each on 16 vCPUs (AMD EPYC)."]}